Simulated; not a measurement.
{"series": "Core levels after adsorption of NbF5 on the metals, nitrides and oxides that meet in selective deposition", "what_changes": "the surface", "about": "These values are gathered from the members' own records, and the series may have further members that aren't given here. A pair of members is compared in the methods that have both. The methods disagree on it if two put it in opposite orders, each by more than any stated margin, and it's otherwise too close to tell if one is within that margin. Signs are counted likewise. A percentage is null where the mean size is within the margin. Agreement between methods doesn't show that they're right.", "quantities": [{"quantity": "shift from free NbF5's Nb bonded to 5 F, in eV", "methods_and_checks": ["Plane-wave PAW DFT in VASP 6.6.1, as the difference of total energies with and without a core hole, corrected on a surface for the hole's periodic images. Each functional takes the same structure, which r²SCAN+rVV10 in our DFT code relaxed, mostly from a learned potential's proposal. Each element's binding energies are tied to one measured line, so the functionals' agreement on their size shows little, and it's their changes between members that test them. The runs have a frozen core, and on our test molecules r²SCAN's 2p shifts of Al, Si, P and S were on average 6 to 7% larger than all-electron PySCF's, by up to 0.6 eV, and some metals' were off by as large a share or more. A small shift whose initial- and final-state parts nearly cancel can be off by a larger one. A member with unlike atoms of an element gives the sort that its note names. Unless the quantity names an element, that atom can be of another element from one member to the next, as the one that binds comes first. Outside metals each face has its own zero, its vacuum level, so a change of binding energy between faces includes that of their potentials, and spectra wouldn't show it as it stands. Members can differ in their site and coverage, and their own records have the known errors."], "members": [{"member": "bare Cu(111)", "note": "3d5/2 of Nb in NbF5, bonded to 5 F, and to Cu of the surface; counted from free NbF5's Nb bonded to 5 F; its sort is unchecked against measurements", "r²SCAN": -5.06, "RPBE": -5.03, "PBEsol": -4.77}, {"member": "α-cristobalite SiO₂(101) with 4.9 single silanols per nm²", "note": "3d5/2 of Nb in NbF5, bonded to 5 F, and to O of the surface; counted from free NbF5's Nb bonded to 5 F; its own record has a doubt; its sort is unchecked against measurements. Its energy was slow to settle, probably as electrons drifted into a level that the hole pulls down, so every functional's value may include some or all of that transfer. Its values, but for PBEsol's, are from a second start, which stops sooner, with less transfer of electrons, and where a transfer is real the first may be the better.", "HSE06": -1.21, "PBEsol": -1.3}]}, {"quantity": "shift from free NbF5's F bonded to Nb, in eV", "methods_and_checks": ["Plane-wave PAW DFT in VASP 6.6.1, as the difference of total energies with and without a core hole, corrected on a surface for the hole's periodic images. Each functional takes the same structure, which r²SCAN+rVV10 in our DFT code relaxed, mostly from a learned potential's proposal. Each element's binding energies are tied to one measured line, so the functionals' agreement on their size shows little, and it's their changes between members that test them. The runs have a frozen core, and on our test molecules r²SCAN's 2p shifts of Al, Si, P and S were on average 6 to 7% larger than all-electron PySCF's, by up to 0.6 eV, and some metals' were off by as large a share or more. A small shift whose initial- and final-state parts nearly cancel can be off by a larger one. A member with unlike atoms of an element gives the sort that its note names. Unless the quantity names an element, that atom can be of another element from one member to the next, as the one that binds comes first. Outside metals each face has its own zero, its vacuum level, so a change of binding energy between faces includes that of their potentials, and spectra wouldn't show it as it stands. Members can differ in their site and coverage, and their own records have the known errors."], "members": [{"member": "bare Cu(111)", "note": "1s of F in NbF5, bonded to Nb; the mean of 4 at -3.47 and 1 at -2.64 in r²SCAN; counted from free NbF5's F bonded to Nb (the mean of 5 such atoms, at 692.94 eV in r²SCAN, which lie from 692.44 to 693.28); its own record has a doubt; its sort is unchecked against measurements", "r²SCAN": -3.31, "RPBE": -3.4, "PBEsol": -3.24}, {"member": "hydroxylated α-Al₂O₃(0001), with 15.3 bridging OH per nm²", "note": "1s of F in NbF5, bonded to Nb; counted from free NbF5's F bonded to Nb (the mean of 5 such atoms, at 692.94 eV in r²SCAN, which lie from 692.44 to 693.28); its own record has a doubt; its sort is unchecked against measurements. Its energy was slow to settle, probably as electrons drifted into a level that the hole pulls down, so every functional's value may include some or all of that transfer.", "r²SCAN": -2.87, "HSE06": -2.89, "PBEsol": -2.9}, {"member": "α-cristobalite SiO₂(101) with 4.9 single silanols per nm²", "note": "1s of F in NbF5, bonded to Nb; the mean of 4 at -1.46 and 1 at -0.71 in r²SCAN; counted from free NbF5's F bonded to Nb (the mean of 5 such atoms, at 692.94 eV in r²SCAN, which lie from 692.44 to 693.28); its sort is unchecked against measurements", "r²SCAN": -1.31, "HSE06": -1.34, "PBEsol": -1.35}], "agreement": {"margin": 0.1, "all methods": {"on_each_member's_sign": {"agree": 3, "disagree": 0}, "on_each_pair's_order": {"agree": 3, "disagree": 0}}, "PBEsol against r²SCAN": {"on_each_member's_sign": {"agree": 3, "disagree": 0}, "on_each_pair's_order": {"agree": 3, "disagree": 0}, "mean_difference": 0.0, "mean_absolute_difference_as_percent_of_the_mean_size": 1.9, "mean_absolute_difference_in_changes_between_members_as_percent_of_their_mean_size": 5.5}, "HSE06 against r²SCAN": {"on_each_member's_sign": {"agree": 2, "disagree": 0}, "on_each_pair's_order": {"agree": 1, "disagree": 0}, "mean_difference": -0.025, "mean_absolute_difference_as_percent_of_the_mean_size": 1.2, "mean_absolute_difference_in_changes_between_members_as_percent_of_their_mean_size": 0.6}}}, {"quantity": "shift from the substrate's own line, of a surface atom that the species has changed, in eV", "methods_and_checks": ["Plane-wave PAW DFT in VASP 6.6.1, as the difference of total energies with and without a core hole, corrected on a surface for the hole's periodic images. Each functional takes the same structure, which r²SCAN+rVV10 in our DFT code relaxed, mostly from a learned potential's proposal. Each element's binding energies are tied to one measured line, so the functionals' agreement on their size shows little, and it's their changes between members that test them. The runs have a frozen core, and on our test molecules r²SCAN's 2p shifts of Al, Si, P and S were on average 6 to 7% larger than all-electron PySCF's, by up to 0.6 eV, and some metals' were off by as large a share or more. A small shift whose initial- and final-state parts nearly cancel can be off by a larger one. A member with unlike atoms of an element gives the sort that its note names. Unless the quantity names an element, that atom can be of another element from one member to the next, as the one that binds comes first. Outside metals each face has its own zero, its vacuum level, so a change of binding energy between faces includes that of their potentials, and spectra wouldn't show it as it stands. Members can differ in their site and coverage, and their own records have the known errors."], "members": [{"member": "bare Cu(111)", "note": "2p3/2 of surface Cu bonded to 9 Cu, and to Nb of the species; its sort is unchecked against measurements", "r²SCAN": -0.09, "RPBE": -0.1, "PBEsol": -0.11}, {"member": "hydroxylated α-Al₂O₃(0001), with 15.3 bridging OH per nm²", "note": "1s of surface O bonded to H and Al, and to Nb of the species; its sort is unchecked against measurements", "r²SCAN": 2.13, "HSE06": 2.21, "PBEsol": 1.98}, {"member": "α-cristobalite SiO₂(101) with 4.9 single silanols per nm²", "note": "1s of surface O bonded to H and Si, and to Nb of the species; its sort is unchecked against measurements", "r²SCAN": 1.66, "HSE06": 1.74, "PBEsol": 1.58}], "agreement": {"margin": 0.1, "all methods": {"on_each_member's_sign": {"agree": 2, "disagree": 0, "too_close_to_tell": 1}, "on_each_pair's_order": {"agree": 3, "disagree": 0}}, "PBEsol against r²SCAN": {"on_each_member's_sign": {"agree": 2, "disagree": 0, "too_close_to_tell": 1}, "on_each_pair's_order": {"agree": 3, "disagree": 0}, "mean_difference": -0.0833, "mean_absolute_difference_as_percent_of_the_mean_size": 6.4, "mean_absolute_difference_in_changes_between_members_as_percent_of_their_mean_size": 5.9}, "HSE06 against r²SCAN": {"on_each_member's_sign": {"agree": 2, "disagree": 0}, "on_each_pair's_order": {"agree": 1, "disagree": 0}, "mean_difference": 0.08, "mean_absolute_difference_as_percent_of_the_mean_size": 4.2, "mean_absolute_difference_in_changes_between_members_as_percent_of_their_mean_size": 0.0}}}, {"quantity": "F 1s binding energy from the clean face's vacuum level, in eV", "methods_and_checks": ["Plane-wave PAW DFT in VASP 6.6.1, as the difference of total energies with and without a core hole, corrected on a surface for the hole's periodic images. Each functional takes the same structure, which r²SCAN+rVV10 in our DFT code relaxed, mostly from a learned potential's proposal. Each element's binding energies are tied to one measured line, so the functionals' agreement on their size shows little, and it's their changes between members that test them. The runs have a frozen core, and on our test molecules r²SCAN's 2p shifts of Al, Si, P and S were on average 6 to 7% larger than all-electron PySCF's, by up to 0.6 eV, and some metals' were off by as large a share or more. A small shift whose initial- and final-state parts nearly cancel can be off by a larger one. A member with unlike atoms of an element gives the sort that its note names. Unless the quantity names an element, that atom can be of another element from one member to the next, as the one that binds comes first. Outside metals each face has its own zero, its vacuum level, so a change of binding energy between faces includes that of their potentials, and spectra wouldn't show it as it stands. Members can differ in their site and coverage, and their own records have the known errors."], "members": [{"member": "hydroxylated α-Al₂O₃(0001), with 15.3 bridging OH per nm²", "note": "1s of F in NbF5, bonded to Nb; its own record has a doubt; its sort is unchecked against measurements. Its energy was slow to settle, probably as electrons drifted into a level that the hole pulls down, so every functional's value may include some or all of that transfer.", "r²SCAN": 690.07, "HSE06": 690.09, "PBEsol": 690.03}, {"member": "α-cristobalite SiO₂(101) with 4.9 single silanols per nm²", "note": "1s of F in NbF5, bonded to Nb; the mean of 4 at 691.48 and 1 at 692.23 in r²SCAN; its sort is unchecked against measurements", "r²SCAN": 691.63, "HSE06": 691.64, "PBEsol": 691.57}], "agreement": {"margin": 0.1, "all methods": {"on_each_member's_sign": {"agree": 2, "disagree": 0}, "on_each_pair's_order": {"agree": 1, "disagree": 0}}, "HSE06 against r²SCAN": {"on_each_member's_sign": {"agree": 2, "disagree": 0}, "on_each_pair's_order": {"agree": 1, "disagree": 0}, "mean_difference": 0.015, "mean_absolute_difference_as_percent_of_the_mean_size": 0.0, "mean_absolute_difference_in_changes_between_members_as_percent_of_their_mean_size": 0.6}, "PBEsol against r²SCAN": {"on_each_member's_sign": {"agree": 2, "disagree": 0}, "on_each_pair's_order": {"agree": 1, "disagree": 0}, "mean_difference": -0.05, "mean_absolute_difference_as_percent_of_the_mean_size": 0.0, "mean_absolute_difference_in_changes_between_members_as_percent_of_their_mean_size": 1.3}}}]}